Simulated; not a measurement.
{"formula": "NaAuBr4", "space_group": "P2_1/c", "property": "Bader charges", "method": {"name": "r²SCAN+rVV10, with Bader's analysis of the density", "program": "our DFT code", "known_error": "In our tests on over 100 crystals, our DFT code's and VASP's mean charges of an element differed by 0.01 e in the median, and by about 0.3 e at most, in perchlorates, where our DFT code's match a calculation with all the electrons."}, "notes": ["A Bader charge is not an oxidation state: in a salt it's usually smaller, and in an alloy it also counts how the atoms share the space.", "Our own script averages the atoms' charges, and gives any maximum of the density on a bond between two like atoms of a non-metal or metalloid to those atoms.", "The values leave out spin–orbit coupling.", "The remaining notes are on the crystal's structure and ground state.", "In our tests on compounds of Rh, Ir, Pd, Pt or Au with oxygen or a halogen, the gap in r²SCAN+rVV10 was typically 30 to 50% narrower than HSE06's, which may itself be too wide."], "caution": "The crystal's structure or ground state is in some doubt; see the notes after the results.", "structure": {"cell": {"a": 6.91, "b": 4.222, "c": 13.352, "beta": 117.81}, "sites": [["Na", "2a", 0, 0, 0], ["Au", "2d", 0.5, 0, 0.5], ["Br", "4e", 0.2001, 0.1846, 0.8552], ["Br", "4e", 0.3201, 0.4967, 0.1209]], "relaxed_in": "r²SCAN+rVV10", "starting_structure": "a calculated one from the Open Quantum Materials Database"}, "values": {"mean_charges_e": {"Na": 0.87, "Au": 0.53, "Br": -0.35}, "mean_basin_volumes_Å3": {"Na": 9.7, "Au": 21.4, "Br": 35.3}}, "ground_state": {"method": "r²SCAN+rVV10", "program": "our DFT code", "energy_above_hull_meV_per_atom": 0, "magnetic_order": "none"}, "notes_on_the_results": {"notes": ["The remaining notes are on the crystal's structure and ground state.", "Learned potentials relaxed some other structures of this formula and put them higher, and DFT didn't calculate them, so one may still be lower."]}, "run_times": {"this_property": ["Our DFT code, r²SCAN+rVV10 single point with Bader charges (12 atoms, 126 k-points): 8 s on 16 vCPUs (AMD EPYC)."]}}